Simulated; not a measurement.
{"material": "NbN on diamond(111)", "family": "contacts to diamond", "design": {"semiconductor": "diamond", "face": "(111)", "contact": "NbN", "termination": null}, "name": "NbN on diamond(111)", "semiconductor": "diamond", "semiconductor_face": "(111)", "contact": "NbN", "contact_structure": "rock salt", "contact_space_group": "Fm-3m", "spin": "none, so any magnetic order is left out", "terminating_element": null, "segregated_element": null, "method": "Periodic cells of alternating semiconductor and contact, each with two interfaces and its own orientation of the contact, which takes the strain. The learned potential PET-MAD chose each cell's endings and arrangement. Our DFT code then relaxed all but the semiconductor's middle in r²SCAN (PAW, 480 eV). A barrier joins r²SCAN's Fermi level to the bulk's HSE06 band edges through the electrostatic potential in that middle, with spin–orbit coupling in the valence edge. It and the interface energy are means of the cell's two interfaces. The interface energy is against the bulk semiconductor and a bulk supercell of the strained contact that is free to distort, at the chemical potentials given, which are in the middle of any range that is left free, and against the pure element for any added atoms. That supercell has the area in which the cell was searched, and is at least 8 Å thick. The interface energy with no reservoir has each cell at the potentials that favour it least, of those that the two crystals allow. A relaxation has settled once its forces are under 0.12 eV/Å and the next step promises under 0.03 eV, or once they are under 0.35 eV/Å and two steps have gained under 0.03 eV.", "check_against_measurements": {"summary": "This method failed its comparison with measurements on such contacts. Against published hole barriers of 38 contacts on bare or terminated diamond, it was 0.62 eV off (root mean square), and 0.31 eV too high on average. The difference between two contacts or terminations was 0.66 eV off, which ties with the 0.67 eV of predicting none. Compounds and interface energies are unchecked. That comparison came before terminated faces were made to keep their order, and a rerun of most of those cases was no better. The calculated gap is 5.30 eV, against a measured 5.47 (as quoted by Baumann and Nemanich, Journal of Applied Physics 83, 2072, 1998). So these values are this method's, and aren't known to be a real contact's.", "properties": {}}, "notes": ["every interface is clean and at 0 K; the search lets the outer 3 to 4 Å of each crystal mix, which for a reactive metal can take up most or all of the contact, as that may be only 11 Å thick", "the search is short and can miss the lowest arrangement, and the barriers have no image lowering or band bending", "the k-mesh is shifted to leave out the zone's centre, so states at a band's very edge aren't sampled; a negative barrier means that the Fermi level lies in the band, and its size is rough", "VASP supplied the band edges' small steps from the k-mesh to the true extrema, and the spin–orbit shift"], "electron_barrier_eV": 4.27, "hole_barrier_eV": 1.03, "hse06_band_gap_eV": 5.3, "interface_energy_J_per_m2": 2.97, "interface_energy_with_no_reservoir_J_per_m2": 2.97, "values_are": "means over the cells", "cells_without_a_result": 0, "barrier_standard_error_eV": 0.1, "barrier_standard_error_is": "from the 0.14 eV by which such a contact's cells usually scatter", "chemical_potentials_against_the_elements_eV": {"C": 0.0, "Nb": -1.11, "N": -1.11}, "cells": [{"contact_face": "(100)", "contact_strains_percent": [-1.1, -4.9], "area_angstrom2": 27.4, "formula": "C100N18Nb18", "electron_barrier_eV": 4.33, "hole_barrier_eV": 0.97, "interface_energy_J_per_m2": 2.66, "k_mesh": [6, 4, 1], "largest_force_eV_per_angstrom": 0.246, "relaxation_settled": true, "thickest_mixed_layer_angstrom": 0.0, "contact_atoms": 36, "contact_atoms_over_3.6_angstrom_from_the_semiconductors": 24, "structure_from_the_learned_potential": {"lattice_angstrom": [[0.0, 4.361, 0.0], [-6.294, -2.18, 0.0], [0.982, 0.942, 34.94]], "species": ["Nb", "Nb", "Nb", "N", "N", "N", "N", "N", "N", "Nb", "Nb", "Nb", "C", "C", "C", "C", "C", "C", "C", "C", "C", "C", "C", "C", "C", "C", "C", "C", "C", "C", "C", "C", "C", "C", "C", "C", "C", "C", "C", "C", "C", "C", "C", "C", "C", "C", "C", "C", "C", "C", "C", "C", "C", "C", "C", "C", "C", "C", "C", "C", "C", "C", "C", "C", "C", "C", "C", "C", "C", "C", "C", "C", "C", "C", "C", "C", "C", "C", "C", "C", "C", "C", "C", "C", "C", "C", "C", "C", "C", "C", "C", "C", "C", "C", "C", "C", "C", "C", "C", "C", "C", "C", "C", "C", "C", "C", "C", "C", "C", "C", "C", "C", "Nb", "Nb", "Nb", "N", "N", "N", "N", "N", "N", "Nb", "Nb", "Nb", "N", "N", "N", "Nb", "Nb", "Nb", "N", "N", "N", "Nb", "Nb", "Nb"], "cartesian_positions_angstrom": [[-5.709, 0.981, -15.178], [-3.605, 3.15, -15.175], [-1.516, 1.002, -15.17], [-1.511, 3.182, -14.924], [-3.613, 0.972, -14.893], [-5.71, -1.201, -14.891], [-3.595, -1.216, -13.03], [-5.732, 0.98, -13.033], [-1.505, 0.999, -13.02], [-5.678, -1.197, -12.534], [-1.529, 3.181, -12.516], [-3.631, 0.971, -12.432], [-5.023, -0.028, -10.539], [-2.513, -0.007, -10.533], [-0.017, 0.009, -10.536], [-1.252, 2.197, -10.515], [-3.775, 2.13, -10.493], [-6.288, 0.726, -10.049], [-1.259, 0.737, -10.05], [-5.033, -1.474, -10.045], [-2.52, 2.9, -10.035], [-3.776, 0.697, -10.015], [-6.289, 0.736, -8.475], [-1.256, 0.73, -8.478], [-5.036, -1.46, -8.466], [-2.525, 2.895, -8.463], [-3.776, 0.714, -8.457], [0.004, 1.456, -7.967], [-1.266, 3.633, -7.968], [-5.035, 1.45, -7.96], [-2.513, 1.44, -7.959], [-3.777, -0.73, -7.958], [-5.032, 1.453, -6.416], [-1.255, 3.63, -6.419], [-2.519, 1.45, -6.414], [-6.294, -0.727, -6.42], [-3.777, -0.731, -6.416], [-1.257, 2.176, -5.907], [-6.293, -2.182, -5.908], [-5.035, -0.001, -5.905], [-3.775, 2.18, -5.895], [-2.515, -0.006, -5.906], [-1.262, 2.181, -4.369], [-3.778, 2.176, -4.36], [0.006, -0.001, -4.371], [-2.513, -0.002, -4.368], [-5.036, 0.003, -4.368], [-5.034, -1.451, -3.852], [-2.519, 2.906, -3.852], [-3.773, 0.722, -3.85], [-0.002, 2.907, -3.854], [-1.253, 0.726, -3.854], [-5.036, -1.454, -2.313], [-2.518, 2.907, -2.313], [-3.777, 0.727, -2.313], [0.0, 2.907, -2.313], [-1.259, 0.727, -2.313], [-3.777, -0.727, -1.799], [-1.259, 3.634, -1.799], [-2.518, 1.454, -1.799], [-5.036, 1.454, -1.799], [0.0, 1.454, -1.799], [-3.777, -0.727, -0.257], [-1.259, 3.634, -0.257], [-2.518, 1.454, -0.257], [-5.036, 1.454, -0.257], [0.0, 1.454, -0.257], [-2.518, 0.0, 0.257], [0.0, 4.361, 0.257], [-1.259, 2.18, 0.257], [-3.777, 2.18, 0.257], [-5.036, 0.0, 0.257], [-2.518, 0.0, 1.799], [0.0, 4.361, 1.799], [-1.259, 2.18, 1.799], [-3.777, 2.18, 1.799], [-5.036, 0.0, 1.799], [-1.259, 0.727, 2.313], [-5.036, -1.454, 2.313], [0.0, 2.907, 2.313], [-2.518, 2.907, 2.313], [-3.777, 0.727, 2.313], [-1.257, 0.728, 3.85], [-5.036, -1.456, 3.854], [0.001, 2.908, 3.852], [-2.519, 2.907, 3.851], [-3.773, 0.726, 3.855], [-3.775, -0.731, 4.366], [-1.259, 3.632, 4.362], [-2.515, 1.458, 4.366], [0.002, 1.451, 4.368], [-5.034, 1.453, 4.368], [-1.26, 3.641, 5.902], [-3.782, -0.726, 5.907], [-2.517, 1.459, 5.901], [-0.003, 1.454, 5.912], [-5.039, 1.453, 5.912], [-2.522, 0.014, 6.399], [-1.26, 2.187, 6.408], [-3.777, 2.178, 6.41], [-0.011, -0.004, 6.422], [-5.035, -0.007, 6.425], [-2.521, 0.032, 7.96], [-3.771, 2.189, 7.982], [-1.264, 2.193, 7.987], [-0.011, 4.354, 7.995], [-5.036, -0.016, 7.998], [-2.516, 2.962, 8.434], [-5.047, -1.479, 8.465], [-6.282, 0.71, 8.477], [-3.782, 0.737, 8.481], [-1.269, 0.749, 8.483], [-2.613, -0.24, 10.364], [-4.703, 1.921, 10.478], [-0.557, 1.928, 10.478], [-4.732, -0.262, 10.97], [-0.51, 4.108, 10.976], [-2.632, 1.953, 10.974], [-0.526, 1.926, 12.847], [-2.625, -0.234, 12.852], [-4.728, 1.916, 12.865], [-4.718, -0.267, 13.122], [-2.628, 1.947, 13.126], [-0.53, 4.103, 13.126], [-0.53, 4.098, 15.476], [-4.727, -0.239, 15.48], [-2.628, 1.919, 15.476], [-2.627, -0.263, 15.139], [-0.529, 1.918, 15.135], [-4.726, 1.942, 15.141], [-0.531, 1.912, 17.411], [-4.728, 1.942, 17.411], [-2.629, -0.249, 17.415], [-2.63, 1.932, 17.756], [-0.53, 4.09, 17.747], [-4.726, -0.24, 17.758]]}, "structure_relaxed_in_r2scan": {"lattice_angstrom": [[0.0, 4.361, 0.0], [-6.294, -2.18, 0.0], [1.032, 0.943, 35.035]], "species": ["Nb", "Nb", "Nb", "N", "N", "N", "N", "N", "N", "Nb", "Nb", "Nb", "C", "C", "C", "C", "C", "C", "C", "C", "C", "C", "C", "C", "C", "C", "C", "C", "C", "C", "C", "C", "C", "C", "C", "C", "C", "C", "C", "C", "C", "C", "C", "C", "C", "C", "C", "C", "C", "C", "C", "C", "C", "C", "C", "C", "C", "C", "C", "C", "C", "C", "C", "C", "C", "C", "C", "C", "C", "C", "C", "C", "C", "C", "C", "C", "C", "C", "C", "C", "C", "C", "C", "C", "C", "C", "C", "C", "C", "C", "C", "C", "C", "C", "C", "C", "C", "C", "C", "C", "C", "C", "C", "C", "C", "C", "C", "C", "C", "C", "C", "C", "Nb", "Nb", "Nb", "N", "N", "N", "N", "N", "N", "Nb", "Nb", "Nb", "N", "N", "N", "Nb", "Nb", "Nb", "N", "N", "N", "Nb", "Nb", "Nb"], "cartesian_positions_angstrom": [[-5.743, 0.994, -15.206], [-3.644, 3.148, -15.218], [-1.55, 0.995, -15.203], [-1.548, 3.175, -14.889], [-3.647, 0.971, -14.866], [-5.742, -1.186, -14.885], [-3.643, -1.229, -13.046], [-5.773, 0.999, -13.038], [-1.527, 1.013, -13.025], [-5.716, -1.196, -12.541], [-1.571, 3.193, -12.538], [-3.66, 0.942, -12.454], [-5.026, -0.016, -10.546], [-2.512, -0.001, -10.545], [-0.012, 0.02, -10.541], [-1.248, 2.205, -10.527], [-3.77, 2.136, -10.508], [-6.285, 0.737, -10.057], [-1.26, 0.743, -10.059], [-5.026, -1.469, -10.038], [-2.521, 2.896, -10.034], [-3.773, 0.71, -10.008], [-6.286, 0.733, -8.484], [-1.26, 0.735, -8.486], [-5.033, -1.459, -8.471], [-2.519, 2.906, -8.467], [-3.774, 0.712, -8.458], [0.002, 1.456, -7.975], [-1.256, 3.639, -7.977], [-5.034, 1.449, -7.962], [-2.514, 1.45, -7.963], [-3.777, -0.733, -7.955], [-5.031, 1.452, -6.42], [-1.255, 3.634, -6.428], [-2.516, 1.451, -6.419], [-6.29, -0.727, -6.426], [-3.775, -0.733, -6.416], [-1.256, 2.179, -5.91], [-6.29, -2.182, -5.909], [-5.032, -0.001, -5.909], [-3.774, 2.178, -5.904], [-2.516, -0.004, -5.907], [-1.256, 2.181, -4.365], [-3.774, 2.181, -4.366], [0.001, 0.0, -4.365], [-2.513, -0.001, -4.366], [-5.034, 0.002, -4.368], [-5.034, -1.452, -3.855], [-2.516, 2.907, -3.854], [-3.774, 0.727, -3.855], [0.002, 2.907, -3.853], [-1.257, 0.728, -3.853], [-5.036, -1.454, -2.313], [-2.518, 2.907, -2.313], [-3.777, 0.727, -2.313], [0.0, 2.907, -2.313], [-1.259, 0.727, -2.313], [-3.777, -0.727, -1.799], [-1.259, 3.634, -1.799], [-2.518, 1.454, -1.799], [-5.036, 1.454, -1.799], [0.0, 1.454, -1.799], [-3.777, -0.727, -0.257], [-1.259, 3.634, -0.257], [-2.518, 1.454, -0.257], [-5.036, 1.454, -0.257], [0.0, 1.454, -0.257], [-2.518, 0.0, 0.257], [0.0, 4.361, 0.257], [-1.259, 2.18, 0.257], [-3.777, 2.18, 0.257], [-5.036, 0.0, 0.257], [-2.518, 0.0, 1.799], [0.0, 4.361, 1.799], [-1.259, 2.18, 1.799], [-3.777, 2.18, 1.799], [-5.036, 0.0, 1.799], [-1.259, 0.727, 2.313], [-5.036, -1.454, 2.313], [0.0, 2.907, 2.313], [-2.518, 2.907, 2.313], [-3.777, 0.727, 2.313], [-1.26, 0.726, 3.853], [-5.035, -1.459, 3.856], [0.001, 2.903, 3.855], [-2.517, 2.909, 3.851], [-3.773, 0.727, 3.853], [-3.777, -0.728, 4.363], [-1.257, 3.632, 4.366], [-2.516, 1.459, 4.367], [0.001, 1.448, 4.369], [-5.035, 1.449, 4.371], [-1.26, 3.638, 5.908], [-3.78, -0.725, 5.906], [-2.519, 1.46, 5.906], [-0.0, 1.451, 5.917], [-5.04, 1.451, 5.919], [-2.521, 0.012, 6.405], [-1.26, 2.184, 6.416], [-3.779, 2.182, 6.415], [-0.009, -0.005, 6.428], [-5.033, -0.006, 6.429], [-2.523, 0.013, 7.952], [-3.772, 2.192, 7.982], [-1.266, 2.192, 7.982], [-0.01, 4.351, 8.002], [-5.032, -0.017, 8.004], [-2.519, 2.949, 8.449], [-5.047, -1.479, 8.472], [-6.282, 0.706, 8.481], [-3.778, 0.73, 8.49], [-1.27, 0.737, 8.489], [-2.595, -0.219, 10.394], [-4.68, 1.895, 10.483], [-0.534, 1.913, 10.48], [-4.728, -0.282, 10.969], [-0.48, 4.082, 10.976], [-2.606, 1.955, 10.987], [-0.511, 1.903, 12.828], [-2.607, -0.243, 12.81], [-4.706, 1.919, 12.825], [-4.703, -0.261, 13.143], [-2.608, 1.941, 13.158], [-0.513, 4.083, 13.144], [-0.514, 4.09, 15.524], [-4.709, -0.238, 15.521], [-2.611, 1.927, 15.527], [-2.611, -0.248, 15.158], [-0.512, 1.912, 15.157], [-4.711, 1.939, 15.159], [-0.516, 1.908, 17.452], [-4.711, 1.942, 17.447], [-2.613, -0.262, 17.447], [-2.615, 1.913, 17.816], [-0.514, 4.093, 17.814], [-4.711, -0.242, 17.818]]}}, {"contact_face": "(100)", "contact_strains_percent": [2.7, -1.1], "area_angstrom2": 49.4, "formula": "C162N30Nb30", "electron_barrier_eV": 4.21, "hole_barrier_eV": 1.08, "interface_energy_J_per_m2": 3.29, "k_mesh": [6, 2, 1], "largest_force_eV_per_angstrom": 0.325, "relaxation_settled": true, "thickest_mixed_layer_angstrom": 0.0, "contact_atoms": 60, "contact_atoms_over_3.6_angstrom_from_the_semiconductors": 40, "structure_from_the_learned_potential": {"lattice_angstrom": [[0.0, 4.361, 0.0], [-11.33, -2.18, 0.0], [-5.6, 0.373, 32.491]], "species": ["N", "Nb", "Nb", "Nb", "Nb", "N", "Nb", "N", "N", "N", "N", "N", "N", "N", "N", "Nb", "Nb", "Nb", "Nb", "Nb", "C", "C", "C", "C", "C", "C", "C", "C", "C", "C", "C", "C", "C", "C", "C", "C", "C", "C", "C", "C", "C", "C", "C", "C", "C", "C", "C", "C", "C", "C", "C", "C", "C", "C", "C", "C", "C", "C", "C", "C", "C", "C", "C", "C", "C", "C", "C", "C", "C", "C", "C", "C", "C", "C", "C", "C", "C", "C", "C", "C", "C", "C", "C", "C", "C", "C", "C", "C", "C", "C", "C", "C", "C", "C", "C", "C", "C", "C", "C", "C", "C", "C", "C", "C", "C", "C", "C", "C", "C", "C", "C", "C", "C", "C", "C", "C", "C", "C", "C", "C", "C", "C", "C", "C", "C", "C", "C", "C", "C", "C", "C", "C", "C", "C", "C", "C", "C", "C", "C", "C", "C", "C", "C", "C", "C", "C", "C", "C", "C", "C", "C", "C", "C", "C", "C", "C", "C", "C", "C", "C", "C", "C", "C", "C", "C", "C", "C", "C", "C", "C", "C", "C", "C", "C", "C", "C", "C", "C", "C", "C", "C", "C", "Nb", "Nb", "Nb", "Nb", "Nb", "N", "N", "N", "N", "N", "N", "N", "N", "N", "Nb", "Nb", "Nb", "Nb", "Nb", "N", "Nb", "Nb", "Nb", "Nb", "Nb", "N", "N", "N", "N", "N", "Nb", "Nb", "Nb", "Nb", "Nb", "N", "N", "N", "N", "N"], "cartesian_positions_angstrom": [[-0.92, 1.631, -12.763], [-5.42, -0.56, -12.964], [-7.855, 1.642, -12.999], [-1.058, 3.813, -12.982], [-3.217, 1.622, -12.981], [-7.677, -0.538, -12.77], [-9.928, -0.553, -12.998], [-10.111, 1.63, -12.763], [-5.519, 1.622, -12.712], [-3.243, 3.803, -12.672], [-5.534, -0.554, -10.871], [-7.822, 1.644, -10.905], [-0.982, 3.824, -10.891], [-3.18, 1.621, -10.869], [-10.037, -0.551, -10.872], [-7.913, -0.516, -10.554], [-0.887, 1.675, -10.526], [-5.384, 1.607, -10.412], [-3.374, 3.798, -10.397], [-10.07, 1.637, -10.342], [-7.552, -1.424, -8.497], [-1.262, 0.754, -8.485], [-6.285, 0.756, -8.481], [-8.828, 0.716, -8.484], [-2.521, 2.926, -8.47], [-5.016, 2.882, -8.463], [-11.32, 0.713, -8.484], [-3.794, 0.702, -8.461], [-10.072, -1.508, -8.427], [-7.557, 1.47, -8.042], [-1.258, 3.649, -8.029], [-6.287, -0.712, -8.026], [-2.524, 1.461, -8.009], [-8.817, -0.736, -7.991], [0.006, 1.443, -7.988], [-5.031, 1.449, -7.962], [-3.776, 3.628, -7.962], [-10.072, 1.433, -7.948], [-7.553, 1.474, -6.442], [-1.253, 3.643, -6.435], [-6.293, -0.712, -6.438], [-2.527, 1.459, -6.427], [-8.81, -0.718, -6.414], [-11.331, -0.729, -6.417], [-5.041, 1.455, -6.401], [-3.782, 3.636, -6.4], [-10.067, 1.438, -6.394], [-1.26, 2.184, -5.921], [-7.553, 0.018, -5.921], [-6.295, 2.195, -5.915], [-2.518, 0.002, -5.92], [-5.041, 0.005, -5.901], [-3.78, 2.184, -5.906], [0.002, -0.002, -5.908], [-8.81, 2.186, -5.913], [-10.075, -0.007, -5.9], [-1.26, 2.187, -4.369], [-2.514, -0.0, -4.372], [-7.561, 0.01, -4.368], [-6.296, 2.18, -4.365], [-5.035, 0.001, -4.359], [-3.775, 2.18, -4.365], [-8.807, 2.189, -4.366], [-10.073, -0.005, -4.361], [-0.006, 0.002, -4.363], [-5.035, 2.907, -3.85], [-2.518, 2.909, -3.851], [-3.772, 0.726, -3.851], [-0.001, 2.91, -3.852], [-1.264, 0.733, -3.853], [-8.82, 0.735, -3.853], [-10.073, -1.455, -3.85], [-6.298, 0.724, -3.852], [-7.548, -1.444, -3.854], [-5.036, 2.907, -2.313], [-2.518, 2.907, -2.313], [-3.777, 0.727, -2.313], [0.0, 2.907, -2.313], [-1.259, 0.727, -2.313], [-8.812, 0.727, -2.313], [-10.071, -1.454, -2.313], [-6.294, 0.727, -2.313], [-7.553, -1.454, -2.313], [-3.777, -0.727, -1.799], [-1.259, 3.634, -1.799], [-2.518, 1.454, -1.799], [-10.071, 1.454, -1.799], [0.0, 1.454, -1.799], [-7.553, 1.454, -1.799], [-8.812, -0.727, -1.799], [-5.036, 1.454, -1.799], [-6.294, -0.727, -1.799], [-3.777, -0.727, -0.257], [-1.259, 3.634, -0.257], [-2.518, 1.454, -0.257], [-10.071, 1.454, -0.257], [0.0, 1.454, -0.257], [-7.553, 1.454, -0.257], [-8.812, -0.727, -0.257], [-5.036, 1.454, -0.257], [-6.294, -0.727, -0.257], [-2.518, 0.0, 0.257], [0.0, 4.361, 0.257], [-1.259, 2.18, 0.257], [-8.812, 2.18, 0.257], [-10.071, 0.0, 0.257], [-6.294, 2.18, 0.257], [-7.553, 0.0, 0.257], [-3.777, 2.18, 0.257], [-5.036, 0.0, 0.257], [-2.518, 0.0, 1.799], [0.0, 4.361, 1.799], [-1.259, 2.18, 1.799], [-8.812, 2.18, 1.799], [-10.071, 0.0, 1.799], [-6.294, 2.18, 1.799], [-7.553, 0.0, 1.799], [-3.777, 2.18, 1.799], [-5.036, 0.0, 1.799], [-1.259, 0.727, 2.313], [-10.071, -1.454, 2.313], [0.0, 2.907, 2.313], [-7.553, -1.454, 2.313], [-8.812, 0.727, 2.313], [-5.036, 2.907, 2.313], [-6.294, 0.727, 2.313], [-2.518, 2.907, 2.313], [-3.777, 0.727, 2.313], [-1.259, 0.72, 3.852], [-10.072, -1.446, 3.852], [0.004, 2.904, 3.854], [-7.553, -1.453, 3.851], [-8.815, 0.734, 3.849], [-5.038, 2.907, 3.853], [-6.294, 0.725, 3.854], [-2.517, 2.905, 3.851], [-3.78, 0.725, 3.851], [-8.81, -0.718, 4.355], [-2.517, 1.45, 4.355], [-3.778, -0.728, 4.359], [-10.073, 1.462, 4.364], [-7.552, 1.455, 4.362], [-1.256, 3.627, 4.364], [-5.038, 1.452, 4.364], [-6.294, -0.729, 4.369], [-11.336, -0.731, 4.37], [-8.814, -0.714, 5.892], [-10.078, 1.456, 5.909], [-3.779, -0.72, 5.9], [-2.524, 1.46, 5.895], [-7.556, 1.456, 5.908], [-1.262, 3.63, 5.912], [-5.041, 1.455, 5.914], [-6.294, -0.731, 5.92], [-11.333, -0.731, 5.922], [-8.817, 2.202, 6.384], [-2.518, 0.009, 6.391], [-3.782, 2.189, 6.395], [-7.555, -0.001, 6.408], [-10.071, 0.0, 6.411], [-1.269, 2.175, 6.424], [-5.032, -0.001, 6.428], [-11.333, 2.172, 6.434], [-6.302, 2.173, 6.436], [-8.816, 2.208, 7.944], [-2.518, 0.012, 7.955], [-3.78, 2.197, 7.961], [-7.562, 0.015, 7.982], [-10.068, 0.013, 7.983], [-5.023, -0.007, 8.014], [-1.266, 2.179, 8.007], [-6.299, 2.164, 8.029], [-11.332, 2.169, 8.03], [-8.816, 0.787, 8.418], [-2.537, 2.939, 8.453], [-3.754, 0.762, 8.459], [-10.066, -1.44, 8.479], [-7.565, -1.439, 8.477], [-1.265, 0.712, 8.468], [-5.038, 2.887, 8.476], [-6.291, 0.698, 8.482], [-11.332, 0.702, 8.488], [-8.842, 2.006, 10.329], [-2.167, -0.149, 10.388], [-4.177, 2.029, 10.419], [-6.679, -0.211, 10.511], [-11.048, -0.205, 10.549], [-8.828, -0.167, 10.854], [-1.959, 2.024, 10.864], [-6.571, 1.992, 10.884], [-4.349, -0.166, 10.869], [-11.126, 2.003, 10.892], [-2.102, -0.16, 12.718], [-4.254, 2.022, 12.733], [-8.862, 2.012, 12.728], [-6.545, -0.187, 12.715], [-8.731, -0.165, 12.977], [-1.921, 2.018, 12.974], [-4.359, -0.158, 12.967], [-6.582, 1.992, 12.992], [-11.172, 2.013, 12.992], [-10.997, -0.164, 12.786], [-1.942, -0.169, 14.994], [-11.212, -0.173, 15.023], [-6.544, -0.167, 14.996], [-4.437, 2.006, 15.002], [-8.803, 2.001, 14.983], [-11.036, 2.008, 15.274], [-8.876, -0.177, 15.252], [-4.254, -0.172, 15.241], [-2.153, 2.01, 15.243], [-6.628, 2.014, 15.294], [-2.162, 2.011, 17.466], [-11.034, 2.01, 17.5], [-6.694, 2.01, 17.495], [-4.205, -0.169, 17.469], [-8.846, -0.173, 17.507], [-11.174, -0.172, 17.251], [-8.863, 2.007, 17.204], [-4.423, 2.009, 17.238], [-1.956, -0.17, 17.21], [-6.542, -0.169, 17.226]]}, "structure_relaxed_in_r2scan": {"lattice_angstrom": [[0.0, 4.361, 0.0], [-11.33, -2.18, 0.0], [-5.547, 0.348, 32.607]], "species": ["N", "Nb", "Nb", "Nb", "Nb", "N", "Nb", "N", "N", "N", "N", "N", "N", "N", "N", "Nb", "Nb", "Nb", "Nb", "Nb", "C", "C", "C", "C", "C", "C", "C", "C", "C", "C", "C", "C", "C", "C", "C", "C", "C", "C", "C", "C", "C", "C", "C", "C", "C", "C", "C", "C", "C", "C", "C", "C", "C", "C", "C", "C", "C", "C", "C", "C", "C", "C", "C", "C", "C", "C", "C", "C", "C", "C", "C", "C", "C", "C", "C", "C", "C", "C", "C", "C", "C", "C", "C", "C", "C", "C", "C", "C", "C", "C", "C", "C", "C", "C", "C", "C", "C", "C", "C", "C", "C", "C", "C", "C", "C", "C", "C", "C", "C", "C", "C", "C", "C", "C", "C", "C", "C", "C", "C", "C", "C", "C", "C", "C", "C", "C", "C", "C", "C", "C", "C", "C", "C", "C", "C", "C", "C", "C", "C", "C", "C", "C", "C", "C", "C", "C", "C", "C", "C", "C", "C", "C", "C", "C", "C", "C", "C", "C", "C", "C", "C", "C", "C", "C", "C", "C", "C", "C", "C", "C", "C", "C", "C", "C", "C", "C", "C", "C", "C", "C", "C", "C", "Nb", "Nb", "Nb", "Nb", "Nb", "N", "N", "N", "N", "N", "N", "N", "N", "N", "Nb", "Nb", "Nb", "Nb", "Nb", "N", "Nb", "Nb", "Nb", "Nb", "Nb", "N", "N", "N", "N", "N", "Nb", "Nb", "Nb", "Nb", "Nb", "N", "N", "N", "N", "N"], "cartesian_positions_angstrom": [[-0.936, 1.649, -12.789], [-5.372, -0.536, -13.08], [-7.913, 1.66, -13.068], [-1.124, 3.833, -12.982], [-3.198, 1.661, -13.04], [-7.693, -0.52, -12.907], [-9.933, -0.543, -13.074], [-10.143, 1.639, -12.865], [-5.53, 1.647, -12.913], [-3.252, 3.839, -12.695], [-5.567, -0.532, -10.958], [-7.802, 1.67, -10.978], [-0.939, 3.836, -10.92], [-3.274, 1.648, -10.926], [-10.007, -0.56, -10.947], [-7.886, -0.533, -10.53], [-0.826, 1.647, -10.525], [-5.45, 1.588, -10.45], [-3.421, 3.752, -10.408], [-10.054, 1.631, -10.356], [-7.558, -1.419, -8.49], [-1.255, 0.76, -8.487], [-6.294, 0.759, -8.489], [-8.819, 0.725, -8.492], [-2.526, 2.935, -8.478], [-5.027, 2.885, -8.47], [-11.322, 0.722, -8.488], [-3.794, 0.697, -8.455], [-10.076, -1.502, -8.431], [-7.559, 1.476, -8.034], [-1.259, 3.654, -8.035], [-6.289, -0.714, -8.024], [-2.527, 1.46, -8.027], [-8.825, -0.737, -7.986], [0.006, 1.443, -7.978], [-5.034, 1.449, -7.962], [-3.781, 3.624, -7.952], [-10.074, 1.439, -7.94], [-7.556, 1.461, -6.442], [-1.251, 3.636, -6.437], [-6.288, -0.729, -6.436], [-2.524, 1.452, -6.432], [-8.806, -0.728, -6.417], [-11.33, -0.728, -6.411], [-5.03, 1.442, -6.405], [-3.778, 3.626, -6.4], [-10.07, 1.432, -6.396], [-1.263, 2.181, -5.925], [-7.545, 0.005, -5.928], [-6.292, 2.176, -5.925], [-2.513, -0.003, -5.92], [-5.037, -0.008, -5.905], [-3.776, 2.174, -5.906], [0.003, -0.003, -5.912], [-8.813, 2.178, -5.917], [-10.067, -0.015, -5.903], [-1.259, 2.179, -4.37], [-2.513, -0.006, -4.367], [-7.547, -0.002, -4.374], [-6.293, 2.178, -4.372], [-5.033, -0.007, -4.362], [-3.774, 2.171, -4.363], [-8.806, 2.173, -4.369], [-10.068, -0.006, -4.363], [0.0, -0.005, -4.363], [-5.033, 2.901, -3.855], [-2.518, 2.9, -3.857], [-3.773, 0.72, -3.854], [0.002, 2.901, -3.856], [-1.258, 0.725, -3.858], [-8.807, 0.72, -3.856], [-10.066, -1.458, -3.856], [-6.291, 0.724, -3.858], [-7.55, -1.456, -3.858], [-5.036, 2.907, -2.313], [-2.518, 2.907, -2.313], [-3.777, 0.727, -2.313], [0.0, 2.907, -2.313], [-1.259, 0.727, -2.313], [-8.812, 0.727, -2.313], [-10.071, -1.454, -2.313], [-6.294, 0.727, -2.313], [-7.553, -1.454, -2.313], [-3.777, -0.727, -1.799], [-1.259, 3.634, -1.799], [-2.518, 1.454, -1.799], [-10.071, 1.454, -1.799], [0.0, 1.454, -1.799], [-7.553, 1.454, -1.799], [-8.812, -0.727, -1.799], [-5.036, 1.454, -1.799], [-6.294, -0.727, -1.799], [-3.777, -0.727, -0.257], [-1.259, 3.634, -0.257], [-2.518, 1.454, -0.257], [-10.071, 1.454, -0.257], [0.0, 1.454, -0.257], [-7.553, 1.454, -0.257], [-8.812, -0.727, -0.257], [-5.036, 1.454, -0.257], [-6.294, -0.727, -0.257], [-2.518, 0.0, 0.257], [0.0, 4.361, 0.257], [-1.259, 2.18, 0.257], [-8.812, 2.18, 0.257], [-10.071, 0.0, 0.257], [-6.294, 2.18, 0.257], [-7.553, 0.0, 0.257], [-3.777, 2.18, 0.257], [-5.036, 0.0, 0.257], [-2.518, 0.0, 1.799], [0.0, 4.361, 1.799], [-1.259, 2.18, 1.799], [-8.812, 2.18, 1.799], [-10.071, 0.0, 1.799], [-6.294, 2.18, 1.799], [-7.553, 0.0, 1.799], [-3.777, 2.18, 1.799], [-5.036, 0.0, 1.799], [-1.259, 0.727, 2.313], [-10.071, -1.454, 2.313], [0.0, 2.907, 2.313], [-7.553, -1.454, 2.313], [-8.812, 0.727, 2.313], [-5.036, 2.907, 2.313], [-6.294, 0.727, 2.313], [-2.518, 2.907, 2.313], [-3.777, 0.727, 2.313], [-1.257, 0.728, 3.857], [-10.07, -1.45, 3.855], [0.001, 2.903, 3.859], [-7.549, -1.446, 3.855], [-8.809, 0.736, 3.856], [-5.034, 2.905, 3.857], [-6.292, 0.728, 3.858], [-2.517, 2.909, 3.855], [-3.771, 0.727, 3.855], [-8.811, -0.719, 4.357], [-2.514, 1.457, 4.366], [-3.778, -0.726, 4.364], [-10.074, 1.457, 4.367], [-7.547, 1.462, 4.367], [-1.255, 3.633, 4.368], [-5.032, 1.45, 4.368], [-6.288, -0.726, 4.372], [-11.33, -0.73, 4.377], [-8.808, -0.714, 5.896], [-10.065, 1.459, 5.915], [-3.778, -0.717, 5.905], [-2.518, 1.458, 5.909], [-7.55, 1.459, 5.915], [-1.258, 3.629, 5.922], [-5.033, 1.458, 5.92], [-6.289, -0.732, 5.926], [-11.327, -0.732, 5.93], [-8.807, 2.203, 6.399], [-2.518, 0.005, 6.404], [-3.773, 2.193, 6.402], [-7.55, 0.003, 6.412], [-10.065, 0.002, 6.415], [-1.263, 2.173, 6.435], [-5.031, 0.003, 6.432], [-11.325, 2.171, 6.437], [-6.294, 2.175, 6.442], [-8.814, 2.197, 7.947], [-2.522, 0.013, 7.959], [-3.774, 2.192, 7.953], [-7.562, 0.016, 7.978], [-10.063, 0.016, 7.981], [-5.027, -0.001, 8.018], [-1.267, 2.17, 8.021], [-6.296, 2.167, 8.037], [-11.324, 2.158, 8.03], [-8.813, 0.778, 8.437], [-2.53, 2.936, 8.472], [-3.766, 0.762, 8.466], [-10.067, -1.445, 8.497], [-7.561, -1.443, 8.489], [-1.259, 0.696, 8.483], [-5.029, 2.884, 8.484], [-6.297, 0.7, 8.476], [-11.328, 0.694, 8.488], [-8.822, 1.99, 10.377], [-2.086, -0.144, 10.436], [-4.133, 2.041, 10.432], [-6.662, -0.229, 10.477], [-10.987, -0.216, 10.524], [-8.81, -0.184, 10.939], [-1.948, 1.983, 10.955], [-6.566, 1.957, 10.94], [-4.279, -0.196, 10.934], [-11.136, 1.974, 10.962], [-2.118, -0.199, 12.874], [-4.26, 1.986, 12.846], [-8.843, 1.978, 12.849], [-6.547, -0.198, 12.736], [-8.666, -0.197, 13.052], [-1.895, 1.98, 13.068], [-4.422, -0.198, 13.035], [-6.537, 1.981, 13.048], [-11.221, 1.973, 13.051], [-10.986, -0.204, 12.877], [-1.838, -0.186, 15.14], [-11.235, -0.192, 15.128], [-6.544, -0.201, 15.076], [-4.428, 1.993, 15.122], [-8.638, 1.98, 15.067], [-10.915, 1.987, 15.242], [-8.866, -0.205, 15.288], [-4.218, -0.188, 15.253], [-2.165, 1.994, 15.265], [-6.541, 1.981, 15.391], [-2.218, 1.991, 17.453], [-10.948, 2.001, 17.427], [-6.731, 1.985, 17.599], [-4.148, -0.194, 17.486], [-8.901, -0.225, 17.558], [-11.198, -0.186, 17.335], [-8.826, 1.954, 17.254], [-4.46, 1.989, 17.335], [-1.88, -0.19, 17.34], [-6.541, -0.199, 17.367]]}}], "notes_on_the_results": {"notes": ["at this strain the contact's ideal crystal is unstable, and distorts in the cell as it does in the bulk; the interface energy is rough, since a thin film needn't distort just as that bulk does, and each 0.03 eV an atom between them is worth about 0.3 J/m², or 10% of the interface energy"]}, "run_times": ["structure search with the learned potential PET-MAD, 6 runs (99 to 273 atoms): 694 to 1,539 s each on 16 vCPUs (AMD EPYC).", "r²SCAN relaxation in our DFT code, 2 runs (136 to 222 atoms): 206 to 616 s each on 16 vCPUs (AMD EPYC, Intel Xeon).", "r²SCAN single point in our DFT code (136 atoms): 235 s on 16 vCPUs (Intel Xeon).", "r²SCAN single point in our DFT code (222 atoms): 89 s on 16 vCPUs (AMD EPYC).", "relaxation of the strained bulk contact with the learned potential PET-MAD, 2 runs (2 atoms): 16 to 17 s each on 4 vCPUs (Intel Xeon).", "relaxations of a shaken bulk supercell with the learned potential PET-MAD, 2 runs (24 to 40 atoms): 39 to 54 s each on 16 vCPUs (AMD EPYC, Intel Xeon).", "r²SCAN relaxation of a bulk supercell of the contact in our DFT code, 2 runs (24 to 40 atoms): 18 to 38 s each on 16 vCPUs (AMD EPYC, Intel Xeon).", "r²SCAN single point of a bulk supercell of the contact in our DFT code, 4 runs (24 to 40 atoms): 7 to 77 s each on 16 vCPUs (AMD EPYC, Intel Xeon).", "r²SCAN single points of the bulk references in our DFT code (2 atoms): 8 s on 16 vCPUs (Intel Xeon)."]}